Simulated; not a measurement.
{"formula": "ZrFeCoSi2", "space_group": "I-4m2", "property": "orbital make-up of the electronic states", "method": {"name": "r²SCAN, with Löwdin's projections of the states", "program": "our DFT code", "known_error": "In our tests on 61 crystals, our DFT code and VASP agreed within 0.05 eV on a centre and 1 point on a share nine times in ten, but another choice of orbitals often changes a share by 10 to 60% of itself, and typically moves a centre by 0.1 eV, or by 0.3 for an early metal's d and 0.7 for a metal's p."}, "notes": ["Our DFT code projects the states on free atoms' orbitals, made orthogonal by Löwdin's method, and our own script averages over energy, so counts and shares are approximate.", "A shell's centre is the mean energy of the middle 80% of its filled states, over all its element's atoms, and its marks are the means around their 10% and 90% points. Its count includes its share of the bonds, so a formally empty shell has one too.", "Energies are from the Fermi level, and states are counted down to −12 eV, or −17 for Zr 4d and Si 3p. A shell may have gaps between its marks, so its centre is a mean and needn't be a level. Weight in a distant band can pull a mark far out, and the centre too.", "Densities of states are of both spins, and are converged to about 5%, except beside narrow peaks and in dips. Those at the Fermi level are averaged over about 0.1 eV, so beside a steep edge they take in its tail.", "The rest of the states lies in shells that aren't named, such as most elements' outer s, or in no orbital, as between the atoms. Most metals' empty p shells aren't projected on, so their neighbours' counts and shares take in part of that weight.", "The remaining notes are on the crystal's structure and ground state.", "r²SCAN puts the magnetic metals Cr, Fe and Co too low in energy beside many of their compounds, so one that has been made can seem unstable, most of all where that element is among its competing phases."], "values": {"filled_shells": {"Zr 4d": {"electrons_per_atom": 3.0, "centre_eV": -2.73, "lower_mark_eV": -7.1, "upper_mark_eV": -0.5}, "Fe 3d": {"electrons_per_atom": 7.1, "centre_eV": -1.76, "lower_mark_eV": -4.0, "upper_mark_eV": -0.6}, "Co 3d": {"electrons_per_atom": 8.0, "centre_eV": -2.11, "lower_mark_eV": -4.1, "upper_mark_eV": -0.7}, "Si 3p": {"electrons_per_atom": 3.0, "centre_eV": -3.98, "lower_mark_eV": -7.0, "upper_mark_eV": -1.9}}, "states_at_the_fermi_level_per_eV_per_atom": 0.5, "mean_states_per_eV_per_atom_in_ranges_from_the_fermi_level": {"−1.5 to 0 eV": 0.99, "−0.3 to 0 eV": 0.52, "0 to 0.3 eV": 0.39, "0 to 1.5 eV": 0.59}, "shares_at_the_fermi_level_percent": {"Fe 3d": 35, "Zr 4d": 28, "Co 3d": 21, "Si 3p": 8, "the rest": 8}, "states_at_the_fermi_level_per_eV_per_atom_of_its_element": {"Zr 4d": 0.69, "Fe 3d": 0.87, "Co 3d": 0.53, "Si 3p": 0.1}}, "structure": {"cell": {"a": 3.784, "c": 9.377}, "sites": [["Zr", "2a", 0, 0, 0], ["Fe", "2c", 0, 0.5, 0.25], ["Co", "2d", 0, 0.5, 0.75], ["Si", "4e", 0, 0, 0.3731]], "relaxed_in": "r²SCAN", "starting_structure": "a calculated one from the Open Quantum Materials Database"}, "ground_state": {"method": "r²SCAN", "program": "our DFT code", "energy_above_hull_meV_per_atom": 27, "magnetic_order": "none"}, "notes_on_the_results": {"notes": ["Within 1.5 eV of the Fermi level the density of states, per eV and atom and averaged over about 0.1 eV, is highest (1.82) at −0.80 eV. It stays above half of that from −1.18 to −0.58 eV. Within 1.5 eV of the Fermi level it is lowest (0.38) at +0.20 eV."]}, "run_times": {"this_property": ["Our DFT code, r²SCAN single point with density of states (5 atoms, 10×10×10 k-mesh, 19×19×19 k-mesh for the density of states): 51 s on 4 vCPUs (AMD EPYC)."]}}